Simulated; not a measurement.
{"fragment": "SiH4", "formula": "SiH4", "covered_by": "Si*, 16 in the cell, or 13.7 a nm²", "face": "CoSi(100)", "about": "Part of a network of reactions for the thermal atomic layer deposition of CoSi on itself. The slab was cut from the crystal at rev-vdW-DF2's lattice (a = 4.419 Å), and is 7.5 Å thick, with its lowest 50% of atoms held and Co and Si outermost. In rev-vdW-DF2 it had the lowest surface energy, by only 1 to 3%, of 29 endings of 6 low-index faces that aren't polar, each in its smallest cell, at chemical potentials midway between those of the film's equilibria with its two neighbouring solids. In rev-vdW-DF2's tests of this slab with Cl, CO and an adatom, a finer k-mesh than the energies' moved an energy of adsorption by up to 0.008 eV (0.5%), a wider cell (where the site was the same) by 0.005 eV (0.3%), and more held layers by 0.01 eV (0.7%), where the percentages are of those energies' mean size. The clean slab has no moment in rev-vdW-DF2, but r²SCAN+rVV10 has a magnetic state that is 20 meV an atom lower, which isn't used.", "method": "Plane-wave PAW DFT in our DFT code. rev-vdW-DF2 made the structures and vibrations, from starts that learned potentials proposed, and r²SCAN+rVV10, optB88-vdW and RPBE are single points on those structures. optB88-vdW is close kin to rev-vdW-DF2, so their agreement shows little. RPBE has no dispersion, so it binds large fragments too weakly, to the slab and to each other. A star marks what is adsorbed. Energies are electronic, with no zero-point energy unless they say so. PET-MAD ran with D3 dispersion. The slab is Co48Si48, with its lowest 48 atoms held, in a cell of 1.17 nm² by 27.5 Å, with a dipole correction. Its k-mesh is 2×2 shifted for structures and 3×3 for energies, which are extrapolated from a Gaussian smearing of 0.2 eV. Each energy had a search for lower electronic states. rev-vdW-DF2's also tested for a magnet, and the other methods have spin only where it found one. In a bond or a structure the slab's atoms are marked (s) and the layer's (l), and z is from the slab's highest atom under the layer alone. Atoms count as bonded within 1.22 times the sum of their covalent radii plus 0.1 Å, and hollows of different stacking aren't told apart. Wavenumbers are with the slab held still, so by the reduced mass the stretch of a bond to one of its atoms is too low, by up to about half where that atom is much the lighter. The layer is held still too, so the stretch of a heavy atom's bond to one of its light atoms can be several times too low. The layer serves as the surface. Its atoms stay near their places in the lowest arrangement found in which all touch the slab, and none of the slab's moves by over about 1.8 Å. Each energy is taken against that layer alone. Whatever the equation names is added to the whole layer. Whether such a layer would form, or last at a process's temperature, isn't tested here.", "the_layer_alone_in_rev-vdW-DF2": {"copies_by_their_bonds": {"Si to 1 Co and 1 Si": 6, "Si to 2 Co and 1 Si": 3, "Si to 1 Co": 2, "Si to 2 Co and 2 Si": 2, "Si to 1 Si": 2, "Si to 2 Co and 3 Si": 1}, "contacts_of_bonding_length_between_copies": {"Si–Si": 22}}, "known_errors": ["Against 9 binding energies of H, O and small molecules on Ru, Rh and Ir, derived from measurements, the mean absolute error was 0.33 eV (29% of the mean size) in rev-vdW-DF2, 0.49 (43%) in r²SCAN+rVV10, 0.33 (29%) in optB88-vdW and 0.29 (25%) in RPBE. In rev-vdW-DF2, all of them were too strong. RPBE's error is mostly that of NH₃ and two alkanes, which it binds too weakly or not at all. In rev-vdW-DF2, 7 differences between them of over 0.2 eV (0.61 on average) were 25% off, and 100% had the right sign. So rev-vdW-DF2 missed our pass mark (0.2 eV and 25%, with differences under 50% off and 85% right in sign). Trends between faces are barely tested. No measured case had a halogen, a precursor or a large ligand, or was on Mo or a compound.", "That check is of clean faces. Among spectators only two values were checked, water's binding among O on Ru and CO's barrier to burning among O on Rh (with 0.44 of a layer, against the measured 0.5), and the mean absolute error was 0.18 eV (20% of the mean size) in rev-vdW-DF2, 0.33 (37%) in r²SCAN+rVV10, 0.18 (21%) in optB88-vdW and 0.27 (30%) in RPBE. These are too few for a pass.", "A lower arrangement may exist. A fragment that is no step's reactant has seldom had such a start.", "Of 161 random states and tops on covered faces, a search twice as long from another seed found one lower by over 0.1 eV for 29 (18%), by 1.12 eV at most, and only a higher one for 25. It found one for 1 of the 2 that had none.", "In 14 random cases with no spin in the narrower cells, VASP's r²SCAN+rVV10 gave the saddles' heights over their two ends within 0.008 eV of this program's on average (1.0% of their mean size), and 0.04 eV at worst."], "search": "The learned potential PET-MAD relaxed 32 starts, and then 16 changes to the lowest. The starts brought the free molecule down onto the layer, so a lower form may lie behind a barrier. Another learned potential relaxed the lowest again, with more starts. DFT relaxed 5 of the proposed structures.", "reaction": "SiH4(g) → SiH4*", "its_energy_eV": {"covered": {"rev-vdW-DF2": -0.27, "r²SCAN+rVV10": -0.26, "optB88-vdW": -0.33, "RPBE": 0.13, "range": "0.46 eV, 186% of their mean size (0.07 eV without RPBE)", "signs": "differ, but only by RPBE's"}, "clean": {"rev-vdW-DF2": -1.07, "r²SCAN+rVV10": -1.32, "optB88-vdW": -0.95, "RPBE": -0.51}}, "rise_from_the_clean_face_eV": {"rev-vdW-DF2": 0.8, "r²SCAN+rVV10": 1.06, "optB88-vdW": 0.62, "RPBE": 0.65, "range": "0.44 eV, 56% of their mean size (0.44 eV without RPBE)", "signs": "agree"}, "in_rev-vdW-DF2": {"bonded": "no bond to the slab", "bonded_on_the_clean_face": "Si to 1 Co and 1 Si; H to 1 Co; H to 1 Si", "bonds_to_the_slab_Å": "none, and the nearest contact is 3.36 Å", "own_bonds_Å": {"Si1–H2": 1.49, "Si1–H3": 1.49, "Si1–H4": 1.49, "Si1–H5": 1.49}, "bader_charge_e": -0.04, "bader_charges_e": {"Si1": 2.61, "H2": -0.66, "H3": -0.67, "H4": -0.66, "H5": -0.66}, "work_function_eV": {"the_layer_alone": 4.54, "with_it": 4.54}, "wavenumbers_cm-1": "43 47 63 99 165 169 862 873 875 934 935 2151 2159 2160 2167", "structure_Å": "Si1 0.00 0.00 4.64; H2 0.26 -1.46 4.52; H3 -1.16 0.36 3.78; H4 1.20 0.77 4.22; H5 -0.32 0.33 6.07"}, "notes": ["SiH4* is bound differently on the clean face (Si to 1 Co and 1 Si; H to 1 Co; H to 1 Si), so the two faces' values are of unlike states."], "doubts": ["Some of these results are doubtful; see the notes after them."], "notes_on_the_results": {"doubts": ["On PET-MAD 7 of 32 starts of SiH4* on the clean face broke up, so it may split as it lands. Its state is only the lowest that stayed whole."]}, "run_times": ["a search for a fragment's layers with the learned potential PET-MAD (120 atoms): 4,148 s on 16 vCPUs (AMD EPYC).", "anneals by molecular dynamics, and relaxations with a learned potential, and not DFT (112 atoms): 157 s on one shared H100.", "relaxations with a learned potential, and not DFT, 2 runs (112 to 117 atoms): 2 to 4 s each on one shared H100.", "rev-vdW-DF2 relaxation of a slab in our DFT code, 9 runs (112 to 117 atoms): 84 to 433 s each on 16 vCPUs (AMD EPYC, Intel Xeon).", "rev-vdW-DF2 single point on a slab in our DFT code, with a search for lower electronic states, 4 runs (112 to 117 atoms): 28 to 774 s each on 16 vCPUs (AMD EPYC, Intel Xeon).", "a search for a fragment's poses with the learned potential PET-MAD (117 atoms): 273 s on 16 vCPUs (AMD EPYC).", "r²SCAN+rVV10 single point on a slab in our DFT code, with a search for lower electronic states, 2 runs (112 to 117 atoms): 271 to 672 s each on 16 vCPUs (Intel Xeon).", "optB88-vdW single point on a slab in our DFT code, with a search for lower electronic states, 2 runs (112 to 117 atoms): 52 to 89 s each on 16 vCPUs (AMD EPYC, Intel Xeon).", "RPBE single point on a slab in our DFT code, with a search for lower electronic states, 2 runs (112 to 117 atoms): 96 to 97 s each on 16 vCPUs (AMD EPYC, Intel Xeon).", "rev-vdW-DF2 force constants of an adsorbate by finite differences in our DFT code (117 atoms): 410 s on 16 vCPUs (Intel Xeon)."]}